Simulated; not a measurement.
{"material": "amorphous Si₆₂Ca₂₃B₁₅ oxide", "family": "silicate glasses and oxynitrides", "design": {"base": "Si", "second": "Ca", "second_percent": 23, "third": "B", "third_percent": 15, "fourth": null, "fourth_percent": 0, "nitrogen": 0}, "nominal_atomic_percent": {"B": 5.57, "Ca": 8.53, "O": 62.89, "Si": 23.01}, "method": "One cell of this glass, which learned potentials quenched from the melt and DFT then relaxed. One cell's values scatter about the glass's. Springs kept the hot anions from pairing. So fast a quench leaves more disorder than a real glass has, and the composition may really crystallise or unmix. VASP then calculated the cells in r²SCAN+rVV10 at one k-point, without spin. A cell counts as relaxed if no force is over 0.15 eV/Å. A learned potential proposes how the ions follow a strain or a field, and directions in which it slides are pinned. That can leave one cell's modulus a fifth too high. The moduli are Voigt's averages, an upper bound. Neighbours are counted within 1.32 times the cation's usual distance to its three nearest anions, and their means are over the cations. The mean bond length averages each kind of bond's median. The formation energy is from the elements' crystals and molecules, whose runs had their own cutoff and k-meshes, with no correction. The electrons' responses are plain r²SCAN's. The spectrum is of independent electrons on a finer mesh, with the empty bands raised by HSE06's shift. Tauc's line is fitted where α is 30,000 to 200,000 per cm, and no gap is given where it ends well below the cells' lowest transitions. The index is at 633 nm, from ε∞ in a finite field, with that spectrum's dispersion.", "check_against_measurements": {"summary": "Against measurements on dense films and bulk glasses of oxides and oxynitrides, this method's mean error, and its root-mean-square error in a change, were: density 1% low and 5% (45 cases); Young's modulus 18% low and 21% (29 cases); index 1% high and 3% (34 cases); dielectric constant κ 3% low and 37% (76 cases); Tauc gap 13% low and 23% (31 cases, and 1 with no value). Over amorphous materials of all sorts, they were 1% high and 2% for 50 bond lengths, and 1% high and 13% for 53 coordination numbers. No formation energy or thermal conductivity was compared.", "properties": {"density": {"bar": "met", "least_change_taken_as_resolved": "12%"}, "Young's modulus": {"bar": "missed, with an error in a change of 21% (23% among films), against a bar of 11% and 64% for predicting no change", "least_change_taken_as_resolved": "26%"}, "refractive index": {"bar": "missed, with an error in a change of 4.1% among films, against a bar of 3.5% and 19% for predicting no change", "least_change_taken_as_resolved": "7%"}, "dielectric constant κ": {"bar": "missed, with an error in a change of 37% (45% among films), against a bar of 15% and 90% for predicting no change", "least_change_taken_as_resolved": "57%"}, "Tauc gap": {"bar": "missed, with an error in a change of 23%, against a bar of 9% and 39% for predicting no change", "least_change_taken_as_resolved": "26%"}, "mean bond length": {"bar": "missed, with an error in a change of 2.7% among films, against a bar of 2% and 22% for predicting no change", "least_change_taken_as_resolved": "4%"}, "mean coordination number": {"bar": "missed, with an error in a change of 13% (15% among films), against a bar of 10% and 69% for predicting no change", "least_change_taken_as_resolved": "17%"}}}, "atoms_in_the_cell": {"B": 6, "Ca": 9, "O": 64, "Si": 23}, "density_g_per_cm3": 2.415, "youngs_modulus_gpa": 48.802, "mean_coordination": 4.263, "mean_bond_length_angstrom": 1.842, "formation_energy_ev_per_atom": -2.998, "bulk_modulus_gpa": 35.898, "shear_modulus_gpa": 19.162, "failures": [], "structure_from_the_learned_potential": {"cubic_cell_side_angstrom": 11.313, "positions_angstrom": {"B": [[9.759, 3.622, 5.954], [5.537, 7.01, 7.282], [2.207, 10.437, 7.337], [1.329, 6.509, 7.387], [7.52, 7.94, 2.636], [4.221, 4.676, 4.541]], "Ca": [[11.301, 3.896, 9.024], [2.213, 7.267, 4.444], [0.365, 1.569, 6.384], [11.068, 8.069, 2.75], [10.326, 0.556, 9.699], [9.107, 9.04, 0.085], [0.556, 7.66, 10.209], [3.659, 1.491, 5.215], [4.012, 4.932, 10.559]], "O": [[3.397, 1.819, 9.776], [3.664, 3.709, 3.754], [1.484, 0.866, 4.436], [0.881, 10.364, 6.986], [7.818, 4.776, 9.157], [8.562, 2.919, 6.059], [0.41, 5.123, 0.524], [7.32, 0.689, 6.514], [4.431, 8.297, 4.874], [7.28, 7.771, 1.331], [10.015, 9.037, 9.3], [1.391, 0.201, 10.782], [10.059, 4.06, 4.681], [6.007, 6.387, 8.38], [8.661, 8.722, 2.916], [1.965, 10.838, 2.056], [6.752, 7.433, 3.633], [6.723, 10.36, 2.805], [0.681, 6.112, 8.476], [0.316, 9.321, 0.581], [9.167, 0.02, 3.163], [5.734, 10.036, 6.399], [7.435, 2.929, 11.015], [11.26, 1.068, 2.187], [4.529, 0.184, 3.713], [9.034, 2.253, 1.658], [5.644, 5.842, 0.247], [8.646, 7.076, 8.014], [7.704, 2.246, 8.505], [2.323, 2.1, 2.256], [2.878, 9.451, 0.018], [2.231, 5.725, 6.653], [7.504, 7.28, 10.275], [4.533, 7.933, 7.424], [10.63, 3.646, 6.966], [10.033, 2.664, 10.47], [10.168, 8.715, 6.63], [2.421, 6.467, 10.965], [10.243, 5.688, 2.674], [4.464, 9.058, 2.271], [1.646, 6.886, 2.238], [6.123, 6.756, 6.059], [4.942, 10.953, 0.948], [2.106, 3.011, 6.184], [0.917, 1.711, 8.755], [3.122, 9.994, 6.405], [4.291, 4.486, 5.882], [9.746, 0.92, 7.506], [2.621, 10.98, 8.496], [5.313, 8.484, 11.079], [1.052, 4.18, 3.358], [9.096, 4.683, 0.547], [1.346, 7.834, 6.917], [2.799, 4.57, 1.4], [0.676, 9.003, 4.63], [3.335, 3.996, 8.341], [9.458, 11.226, 0.487], [5.482, 3.349, 9.401], [4.531, 1.79, 7.286], [0.258, 6.339, 4.722], [10.163, 7.156, 0.547], [8.013, 9.923, 5.11], [7.957, 9.616, 7.712], [4.613, 5.881, 3.985]], "Si": [[8.126, 10.195, 3.545], [5.523, 7.097, 4.589], [4.254, 2.586, 8.587], [5.113, 10.605, 2.584], [7.547, 6.347, 8.94], [2.09, 0.893, 9.467], [9.721, 0.787, 1.809], [6.311, 7.235, 0.104], [1.41, 0.852, 2.852], [2.894, 4.234, 6.768], [8.409, 1.715, 7.143], [7.297, 10.416, 6.467], [2.404, 3.628, 2.681], [8.956, 3.084, 0.27], [10.258, 5.646, 1.052], [1.832, 5.88, 1.012], [4.455, 9.122, 6.307], [0.382, 8.96, 6.184], [11.092, 5.058, 3.951], [1.58, 10.292, 0.58], [9.242, 8.622, 7.951], [7.111, 3.332, 9.5], [4.36, 9.435, 0.661]]}}, "structure_relaxed_by_dft": {"cubic_cell_side_angstrom": 11.294, "positions_angstrom": {"B": [[9.751, 3.628, 5.958], [5.511, 7.001, 7.276], [2.194, 10.419, 7.339], [1.317, 6.506, 7.375], [7.519, 7.923, 2.632], [4.223, 4.667, 4.543]], "Ca": [[0.012, 3.899, 9.024], [2.223, 7.259, 4.432], [0.372, 1.57, 6.38], [11.056, 8.077, 2.738], [10.303, 0.552, 9.661], [9.098, 9.025, 0.084], [0.594, 7.694, 10.175], [3.653, 1.479, 5.204], [4.027, 4.939, 10.531]], "O": [[3.386, 1.817, 9.785], [3.659, 3.699, 3.759], [1.48, 0.861, 4.443], [0.867, 10.353, 6.982], [7.806, 4.762, 9.131], [8.552, 2.926, 6.061], [0.422, 5.088, 0.529], [7.295, 0.694, 6.487], [4.423, 8.288, 4.858], [7.278, 7.759, 1.327], [10.009, 9.032, 9.278], [1.379, 0.211, 10.789], [10.045, 4.078, 4.687], [5.985, 6.382, 8.379], [8.662, 8.716, 2.901], [1.971, 10.808, 2.069], [6.758, 7.43, 3.637], [6.698, 10.32, 2.814], [0.668, 6.115, 8.469], [0.295, 9.317, 0.601], [9.134, 0.035, 3.151], [5.726, 10.01, 6.379], [7.418, 2.919, 11.0], [11.246, 1.052, 2.182], [4.489, 0.155, 3.705], [9.03, 2.266, 1.661], [5.662, 5.809, 0.252], [8.63, 7.064, 7.985], [7.686, 2.221, 8.499], [2.316, 2.091, 2.251], [2.858, 9.425, 0.008], [2.221, 5.72, 6.642], [7.51, 7.265, 10.255], [4.493, 7.916, 7.41], [10.624, 3.645, 6.974], [10.018, 2.656, 10.449], [10.144, 8.703, 6.605], [2.423, 6.454, 10.933], [10.24, 5.691, 2.663], [4.447, 9.014, 2.256], [1.647, 6.874, 2.23], [6.111, 6.754, 6.058], [4.93, 10.916, 0.937], [2.1, 3.007, 6.168], [0.916, 1.706, 8.739], [3.112, 9.993, 6.404], [4.287, 4.486, 5.889], [9.727, 0.909, 7.476], [2.599, 10.94, 8.515], [5.301, 8.447, 11.048], [1.057, 4.178, 3.359], [9.08, 4.687, 0.534], [1.338, 7.834, 6.904], [2.808, 4.562, 1.399], [0.681, 9.006, 4.607], [3.309, 3.986, 8.338], [9.431, 11.218, 0.475], [5.47, 3.348, 9.368], [4.491, 1.767, 7.282], [0.267, 6.349, 4.72], [10.175, 7.144, 0.518], [8.017, 9.904, 5.105], [7.938, 9.605, 7.705], [4.619, 5.869, 3.981]], "Si": [[8.111, 10.178, 3.538], [5.524, 7.09, 4.582], [4.233, 2.574, 8.583], [5.089, 10.565, 2.575], [7.533, 6.335, 8.917], [2.082, 0.888, 9.47], [9.704, 0.793, 1.801], [6.315, 7.212, 0.103], [1.413, 0.844, 2.857], [2.884, 4.231, 6.76], [8.387, 1.708, 7.129], [7.282, 10.399, 6.454], [2.408, 3.621, 2.681], [8.941, 3.086, 0.266], [10.253, 5.639, 1.041], [1.839, 5.867, 1.004], [4.437, 9.111, 6.294], [0.376, 8.956, 6.162], [11.081, 5.065, 3.947], [1.57, 10.275, 0.594], [9.224, 8.61, 7.932], [7.097, 3.322, 9.482], [4.345, 9.398, 0.645]]}}, "run_times": ["melt and quench on the learned potential PET-MAD-S 1.6 (with VASP's single points, to correct its pressure), 6 runs (97 to 102 atoms): 5,453 to 6,010 s each on 4 vCPUs (AMD EPYC).", "r²SCAN+rVV10 relaxation in VASP, 6 runs (97 to 102 atoms): 386 to 995 s each on 16 vCPUs (AMD EPYC, Intel Xeon).", "r²SCAN response to a field in VASP, 4 runs (97 to 102 atoms): 1,409 to 2,123 s each on 16 vCPUs (AMD EPYC).", "r²SCAN+rVV10 force constants in VASP, 4 runs (97 to 102 atoms): 502 to 795 s each on 16 vCPUs (AMD EPYC).", "r²SCAN+rVV10 elastic constants in VASP, 6 runs (97 to 102 atoms): 858 to 1,395 s each on 16 vCPUs (AMD EPYC).", "HSE06 levels in VASP, 4 runs (97 to 102 atoms): 148 to 246 s each on 16 vCPUs (AMD EPYC, Intel Xeon).", "r²SCAN optical spectrum in VASP, 4 runs (97 to 102 atoms): 512 to 1,182 s each on 16 vCPUs (AMD EPYC, Intel Xeon).", "r²SCAN response to a field in VASP (again, by damped steps, as the Born charges had missed their sum rule) (100 atoms): 2,422 s on 16 vCPUs (AMD EPYC)."]}